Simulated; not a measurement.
{"material": "P-3m1 Ag₂F(01-11) on Im-3m Fe(110)", "family": "joints between two conductors", "design": {"substrate": "Fe", "film": "Ag2F", "fit": 1}, "method": "One abrupt interface between two stoichiometric slabs in vacuum, at 0 K, with the film strained to the substrate. Indices are on the axes of each space group's standard setting. Each crystal was relaxed beforehand in r²SCAN+rVV10 in VASP. The learned potential PET-MAD ranked its faces and endings, and with D3 chose the arrangement, and but for magnetic metals and some other magnets set the film's thinning and inner displacements and each slab's far face, which DFT holds as they are. r²SCAN+rVV10 in our DFT code (PAW, 480 eV, dipole correction) relaxed up to 6 Å on each side of the interface, and the same atoms of each slab alone, for up to three pairs of endings. The values are those of the pair with the highest work of separation less the cost of its two cuts, which is the potential's less what the bare slabs gain in DFT.", "check_against_measurements": {"summary": "The works were compared with published values for 30 pairs. The 6 pairs of solid elements, whose values rest on estimated surface energies, were 0.27 J/m² off (root mean square), but the 24 of a metal on a carbide, nitride or boride, mostly measured as liquid drops and then raised by 28% (the median by which the solid metals' calculated surface energies exceed their liquids' measured surface tensions), were 1.3 J/m² too high on average, and their differences hardly beat predicting none (1.15 against 1.26 J/m²). The work functions of 41 faces, nearly all of elements, were 0.31 eV off, and 0.11 eV too low on average. Works between other compounds, and the distance, are unchecked. About a fifth of the library was added after this comparison: most of its magnets, ordered alloys and semimetals, every crystal of over 24 atoms, and those with Pr, Nd or a noble gas.", "properties": {"work of separation": {"bar": "missed, with an error in a change of 1.18 J/m², against a bar of 0.45 and 1.44 for predicting no change", "least_change_taken_as_resolved": "1.45 J/m²"}, "contact potential": {"bar": "missed, with an error in a change of 0.41 eV, against a bar of 0.30 and 0.82 for predicting no change", "least_change_taken_as_resolved": "0.45 eV"}}}, "warnings": ["Nothing tests how far the two crystals would react in time, or whether this interface could be grown. Other faces, endings or oxygen contents can give very different values."], "substrate": {"formula": "Fe", "space_group": "Im-3m", "lattice_lengths_A": [2.855, 2.855, 2.855], "face": "(110)", "cells_in_the_ending": 1, "outer_planes_before_relaxing": "Fe, Fe at 2.0 Å", "bare_work_function_eV": 5.01}, "film": {"formula": "Ag2F", "space_group": "P-3m1", "lattice_lengths_A": [2.97, 2.97, 5.714], "face": "(01-11)", "cells_in_the_ending": 1, "outer_planes_before_relaxing": "Ag₂F, Ag₂F at 2.4 Å", "on_the_relaxed_bare_face": "each element's outermost atom lies at a depth of 0.0 Å for F and 0.4 Å for Ag", "note": "The lattice lengths are the unstrained crystal's, and the bare levels the strained film's.", "bare_work_function_eV": 4.77}, "fit": "1 cell of Ag₂F(01-11) on 3 of Fe(110), with [2-1-10] along [001], in 17.3 Å² and 33 atoms; the film is strained by −3.4% and −3.9% in the plane and +5.0% along its normal", "values": {"work_of_separation_J_per_m2": 2.51, "shortest_distance_across_A": 2.17, "contact_potential_eV": -0.25}, "standard_errors": {}, "definitions": {"work_of_separation_J_per_m2": "The energy to part the interface into two relaxed slabs, with the film still strained.", "shortest_distance_across_A": "The shortest distance between an atom of the substrate and one of the film.", "contact_potential_eV": "The film's work function less the substrate's, on the bare faces that join."}, "search": ["the learned potential PET-MAD, with D3's dispersion, relaxed 32 placings, and has a work of separation of 3.07 J/m² for this one", "Ag₂F ends, before relaxing and in one cell of its face, in Ag₂F, Ag₂F at 2.4 Å", "the potential has no spin, and was given Cr in place of Fe", "in the search, ferromagnetic Fe kept its bulk's structure throughout"], "other_endings": [], "bonding": "shortest distance across 2.17 Å (F–Fe, the film's atom first); contacts within 1.17 times their covalent radii and 0.7 Å of both atoms' shortest: F–Fe 17.4 per nm² at 2.17–2.18 Å, Ag–Fe 28.9 per nm² at 2.77–2.98 Å", "structure": {"cell_A": [[1.648, 2.331, 0.0], [-5.769, 2.331, 0.0], [0.0, 0.0, 35.84]], "symbols": "Fe Fe Fe Fe Fe Fe Fe Fe Fe Fe Fe Fe Fe Fe Fe Fe Fe Fe Ag F Ag Ag F Ag Ag F Ag Ag F Ag Ag F Ag", "substrate_atoms": 18, "positions_from_the_learned_potential_A": [[-2.47, 3.5, 6.53], [-3.3, 2.33, 8.54], [-2.47, 3.5, 10.56], [-3.3, 2.33, 12.58], [-2.47, 3.5, 14.6], [-3.3, 2.33, 16.62], [0.82, 1.17, 6.53], [0.0, 0.0, 8.54], [0.82, 1.17, 10.56], [0.0, 0.0, 12.58], [0.82, 1.17, 14.6], [0.0, 0.0, 16.62], [-1.65, 1.17, 6.53], [-0.82, 2.33, 8.54], [-1.65, 1.17, 10.56], [-0.82, 2.33, 12.58], [-1.65, 1.17, 14.6], [-0.82, 2.33, 16.62], [-4.42, 3.15, 28.92], [-2.09, 3.26, 29.31], [-1.43, 1.03, 28.94], [-3.01, 3.91, 26.45], [-2.33, 1.68, 26.54], [0.03, 1.76, 26.5], [-3.15, 2.28, 24.04], [-0.82, 2.35, 24.03], [-0.13, 0.08, 24.0], [-1.66, 2.93, 21.57], [-0.93, 0.67, 20.84], [-4.43, 3.13, 21.65], [-2.13, 1.52, 19.05], [0.29, 1.56, 18.08], [-3.15, 3.98, 19.25]], "relaxed_positions_A": [[-2.47, 3.5, 6.53], [-3.3, 2.33, 8.54], [-2.47, 3.5, 10.56], [-3.3, 2.33, 12.59], [-2.48, 3.5, 14.6], [-3.32, 2.35, 16.66], [0.82, 1.17, 6.53], [0.0, 0.0, 8.54], [0.82, 1.17, 10.56], [0.0, -0.0, 12.58], [0.82, 1.17, 14.6], [-0.02, 0.01, 16.6], [-1.65, 1.17, 6.53], [-0.82, 2.33, 8.54], [-1.65, 1.17, 10.56], [-0.83, 2.33, 12.58], [-1.66, 1.17, 14.6], [-0.92, 2.4, 16.59], [-4.52, 3.21, 28.84], [-2.19, 3.32, 29.24], [-1.52, 1.09, 28.86], [-3.11, 3.97, 26.38], [-2.43, 1.74, 26.46], [-0.07, 1.82, 26.42], [-3.24, 2.34, 23.97], [-0.91, 2.41, 23.95], [-0.22, 0.14, 23.93], [-1.78, 3.01, 21.51], [-1.08, 0.76, 21.05], [-4.52, 3.19, 21.56], [-2.06, 1.46, 18.96], [0.35, 1.5, 18.13], [-3.1, 3.94, 19.17]], "largest_force_eV_per_A": 0.074}, "run_times": ["structure search with the learned potential PET-MAD and D3 (33 atoms): 70 s on 16 vCPUs (AMD EPYC).", "r²SCAN+rVV10 relaxation of a slab in our DFT code, 3 runs (15 to 33 atoms): 25 to 807 s each on 16 vCPUs (Intel Xeon).", "r²SCAN+rVV10 single point of a slab in our DFT code, 3 runs (15 to 33 atoms): 19 to 490 s each on 16 vCPUs (Intel Xeon)."]}